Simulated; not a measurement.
{"series": "Loss of SiH3 from Ga(SiH3)Z2 as a radical, in the gas", "what_changes": "the ligand Z, which stays", "about": "These values are gathered from the members' own records, and the series may have further members that aren't given here. A pair of members is compared in the methods that have both. The methods disagree on it if two put it in opposite orders, each by more than any stated margin, and it's otherwise too close to tell if one is within that margin. Signs are counted likewise. A percentage is null where the mean size is within the margin. Agreement between methods doesn't show that they're right.", "quantities": [{"quantity": "the reaction's enthalpy at 298 K, in kJ/mol", "methods_and_checks": ["Single points, in Gaussian bases, on PBE0-D3(BJ) structures, with shared vibrational and spin–orbit terms. CCSD(T) is in a triple-zeta basis, with MP2's correction to quadruple zeta. A member may never have been made. The check that follows covers only the members that are marked as within it. On 36 measured main-group bond enthalpies (nearly all to H, halogens or alkyls, and none of them to Ga or In), ωB97M-V is off by a mean of 10 kJ/mol (3.1%), and passes the marks that were set beforehand."], "members": [{"member": "GaH2(SiH3) (Z = H)", "ωB97M-V": 288.1, "PBE0-D3(BJ)": 280.1, "r²SCAN-D4": 270.5, "ωB97M(2)": 289.8, "CCSD(T)": 289.8}, {"member": "GaMe2(SiH3) (Z = Me)", "ωB97M-V": 288.9, "PBE0-D3(BJ)": 280.7, "r²SCAN-D4": 270.5, "ωB97M(2)": 290.4, "CCSD(T)": 290.4}, {"member": "Ga(SiH3)3 (Z = SiH3, silyl)", "ωB97M-V": 276.4, "PBE0-D3(BJ)": 268.1, "r²SCAN-D4": 258.4, "ωB97M(2)": 279.5, "CCSD(T)": 277.3}, {"member": "Ga(SiH3)Cl2 (Z = Cl)", "ωB97M-V": 287.9, "PBE0-D3(BJ)": 278.0, "r²SCAN-D4": 268.2, "ωB97M(2)": 290.4, "CCSD(T)": 291.0}], "agreement": {"margin": 4.0, "all methods": {"on_each_member's_sign": {"agree": 4, "disagree": 0}, "on_each_pair's_order": {"agree": 3, "disagree": 0, "too_close_to_tell": 3}}, "PBE0-D3(BJ) against ωB97M-V": {"on_each_member's_sign": {"agree": 4, "disagree": 0}, "on_each_pair's_order": {"agree": 3, "disagree": 0, "too_close_to_tell": 3}, "mean_difference": -8.6, "mean_absolute_difference_as_percent_of_the_mean_size": 3.0, "mean_absolute_difference_in_changes_between_members_as_percent_of_their_mean_size": 15.4}, "r²SCAN-D4 against ωB97M-V": {"on_each_member's_sign": {"agree": 4, "disagree": 0}, "on_each_pair's_order": {"agree": 3, "disagree": 0, "too_close_to_tell": 3}, "mean_difference": -18.4, "mean_absolute_difference_as_percent_of_the_mean_size": 6.5, "mean_absolute_difference_in_changes_between_members_as_percent_of_their_mean_size": 17.8}, "ωB97M(2) against ωB97M-V": {"on_each_member's_sign": {"agree": 4, "disagree": 0}, "on_each_pair's_order": {"agree": 3, "disagree": 0, "too_close_to_tell": 3}, "mean_difference": 2.2, "mean_absolute_difference_as_percent_of_the_mean_size": 0.8, "mean_absolute_difference_in_changes_between_members_as_percent_of_their_mean_size": 14.9}, "CCSD(T) against ωB97M-V": {"on_each_member's_sign": {"agree": 4, "disagree": 0}, "on_each_pair's_order": {"agree": 3, "disagree": 0, "too_close_to_tell": 3}, "mean_difference": 1.8, "mean_absolute_difference_as_percent_of_the_mean_size": 0.6, "mean_absolute_difference_in_changes_between_members_as_percent_of_their_mean_size": 18.0}}}, {"quantity": "the length of the bond that breaks, in Å", "methods_and_checks": ["Relaxed in PBE0-D3(BJ), in the DFT code. On 33 measured gas-phase bond lengths, PBE0-D3(BJ) is off by a mean of 0.009 Å (0.5%), and passes the marks that were set beforehand."], "members": [{"member": "GaH2(SiH3) (Z = H)", "PBE0-D3(BJ)": 2.401}, {"member": "GaMe2(SiH3) (Z = Me)", "PBE0-D3(BJ)": 2.411}, {"member": "Ga(SiH3)3 (Z = SiH3, silyl)", "PBE0-D3(BJ)": 2.408}, {"member": "Ga(SiH3)Cl2 (Z = Cl)", "PBE0-D3(BJ)": 2.382}]}]}